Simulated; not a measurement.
{"formula": "Mg7PdIn2", "space_group": "C2/c", "property": "orbital make-up of the electronic states", "method": {"name": "r²SCAN, with Löwdin's projections of the states", "program": "our DFT code", "known_error": "In our tests on 61 crystals, our DFT code and VASP agreed within 0.05 eV on a centre and 1 point on a share nine times in ten, but another choice of orbitals often changes a share by 10 to 60% of itself, and typically moves a centre by 0.1 eV, or by 0.3 for an early metal's d and 0.7 for a metal's p."}, "notes": ["Our DFT code projects the states on free atoms' orbitals, made orthogonal by Löwdin's method, and our own script averages over energy, so counts and shares are approximate.", "A shell's centre is the mean energy of the middle 80% of its filled states, over all its element's atoms, and its marks are the means around their 10% and 90% points. Its count includes its share of the bonds, so a formally empty shell has one too.", "Energies are from the Fermi level, and states are counted down to −12 eV, or −17 for In 5s and In 5p. A shell may have gaps between its marks, so its centre is a mean and needn't be a level. Weight in a distant band can pull a mark far out, and the centre too.", "Densities of states are of both spins, and are converged to about 5%, except beside narrow peaks and in dips. Those at the Fermi level are averaged over about 0.1 eV, so beside a steep edge they take in its tail.", "These states are calculated without spin–orbit coupling, which would split In 5p."], "caution": "Some of these results are doubtful; see the notes after them.", "structure": {"cell": {"a": 14.125, "b": 8.415, "c": 9.434, "beta": 129.41}, "sites": [["Mg", "4e", 0, 0.1678, 0.25], ["Mg", "8f", 0.1003, 0.3738, 0.1064], ["Mg", "8f", 0.1294, 0.243, 0.7901], ["Mg", "8f", 0.2191, 0.4041, 0.5308], ["Pd", "4e", 0, 0.5024, 0.25], ["In", "8f", 0.1363, 0.0285, 0.0801]], "relaxed_in": "r²SCAN", "starting_structure": "a calculated one from the Alexandria database"}, "values": {"filled_shells": {"Pd 4d": {"electrons_per_atom": 9.7, "centre_eV": -3.5, "lower_mark_eV": -3.9, "upper_mark_eV": -2.7}, "In 5s": {"electrons_per_atom": 1.6, "centre_eV": -5.56, "lower_mark_eV": -7.8, "upper_mark_eV": -2.0}, "In 5p": {"electrons_per_atom": 3.5, "centre_eV": -2.37, "lower_mark_eV": -5.3, "upper_mark_eV": -0.5}}, "states_at_the_fermi_level_per_eV_per_atom": 0.35, "mean_states_per_eV_per_atom_in_ranges_from_the_fermi_level": {"−1.5 to 0 eV": 0.38, "−0.3 to 0 eV": 0.35, "0 to 0.3 eV": 0.31, "0 to 1.5 eV": 0.32}, "shares_at_the_fermi_level_percent": {"In 5p": 39, "In 5s": 4, "Pd 4d": 2, "the rest": 55}, "states_at_the_fermi_level_per_eV_per_atom_of_its_element": {"Pd 4d": 0.061, "In 5s": 0.067, "In 5p": 0.68}}, "ground_state": {"method": "r²SCAN", "program": "our DFT code", "energy_above_hull_meV_per_atom": 26, "magnetic_order": "none"}, "notes_on_the_results": {"notes": ["Within 1.5 eV of the Fermi level the density of states, per eV and atom and averaged over about 0.1 eV, is highest (0.40) at −1.45 eV. Within 1.5 eV of the Fermi level it is lowest (0.28) at +0.30 eV.", "The rest of the states lies in shells that aren't named, such as most elements' outer s, or in no orbital, as between the atoms. At the Fermi level it is so large that the named shells are a poor description. Most metals' empty p shells aren't projected on, so their neighbours' counts and shares take in part of that weight."]}, "run_times": {"this_property": ["Our DFT code, r²SCAN single point with density of states (20 atoms, 6×6×6 k-mesh, 11×11×11 k-mesh for the density of states): 83 s on 16 vCPUs (AMD EPYC)."]}}